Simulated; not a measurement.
{"formula": "CaZnOSe", "space_group": "P6_3mc", "property": "relaxed structure and formation energy", "method": {"name": "r²SCAN", "program": "dft", "known_error": "On compounds other than oxides and halides in our tests, it missed measured formation enthalpies by 0.06 eV per atom and volumes by 1.6% on average. Its competing phases and elements may have used any of our builds. Put on one zero, their energies agreed within 0.13 meV per atom in nine of ten, but about one magnetic run in fifty ended in another state."}, "notes": ["A learned potential took the relaxation's first steps, and DFT finished it. No distortion of lower symmetry was looked for, except any that an order of spins or orbitals brings, so the crystal may be unstable against one.", "The hull is built from a list of measured and predicted phases of these elements, in the same method. Most of those were relaxed by a learned potential and then loosely by DFT, which in a few left the potential's cell as it was.", "Our list of phases has no other structure of this formula, so none was compared.", "The gap in r²SCAN is typically 20 to 30% too narrow, by our tests."], "structure": {"cell": {"a": 3.862, "c": 11.58}, "sites": [["Ca", "2b", "1/3", "2/3", 0], ["Zn", "2a", 0, 0, 0.2161], ["O", "2a", 0, 0, 0.0522], ["Se", "2b", "1/3", "2/3", 0.3035]], "relaxed_in": "r²SCAN", "before_relaxation": {"source": "a calculated one, made by putting other elements into a structure from the Materials Project or the Crystallography Open Database and relaxing it with the learned potential PET-OMat", "space_group": "P6_3mc", "cell": {"a": 3.887, "c": 11.817}, "sites": [["Ca", "2b", "1/3", "2/3", 0], ["Zn", "2a", 0, 0, 0.2155], ["O", "2a", 0, 0, 0.0521], ["Se", "2b", "1/3", "2/3", 0.3034]]}}, "values": {"formation_energy_eV_per_atom": -2.011, "energy_above_hull_meV_per_atom": 24, "cohesive_energy_eV_per_atom": 4.24, "band_gap_eV": 2.73, "gap_is_direct": true, "least_direct_gap_eV": 2.73, "density_g_per_cm3": 4.45, "volume_Å3_per_atom": 18.7, "magnetic_order": "none", "dimensions_of_bonding": 3, "is_polar": true, "nearest_neighbours_Å": {"Zn–O": 1.9, "Ca–O": 2.31, "Zn–Se": 2.45}, "neighbours": {"Ca": "3 O at 2.31 Å and 3 Se at 3.19 Å [1 more Se at 3.52 Å]", "Zn": "1 O at 1.90 Å and 3 Se at 2.45 Å [ZnOSe₃ tetrahedron, angles 104 to 114°]", "O": "1 Zn at 1.90 Å and 3 Ca at 2.31 Å", "Se": "3 Zn at 2.45 Å and 3 Ca at 3.19 Å"}, "shortest_distances_of_other_pairs_Å": {"Ca–Zn": 3.35, "Ca–Ca": 3.86, "Zn–Zn": 3.86}, "lowest_mixture_of_other_formulas": [{"formula": "CaO", "space_group": "Fm-3m", "share_of_atoms": 0.5, "formation_energy_eV_per_atom": -3.219, "structure_is_from": "the Materials Project"}, {"formula": "ZnSe", "space_group": "F-43m", "share_of_atoms": 0.5, "formation_energy_eV_per_atom": -0.851, "structure_is_from": "the Materials Project"}], "energy_above_that_mixture_meV_per_atom": 24}, "notes_on_the_results": {"notes": ["Through its 3 O and 3 Se, Ca shares edges with 6 Ca and 3 Zn, and corners with 6 Zn. Through its 1 O and 3 Se, Zn shares edges with 3 Ca, and corners with 6 Ca and 6 Zn (Zn–Se–Zn 104°).", "The formation energy is relative to fcc Ca, hcp Zn, O₂ molecules and trigonal Se.", "No moments survive from a start with parallel spins.", "The band gap is direct, at Γ."]}, "run_times": {"relaxation_and_ground_state": ["The learned potential PET-MAD, first guess at the structure, which DFT may not use (8 atoms): 12 s on 4 vCPUs (Intel Xeon).", "r²SCAN single point, 2 runs (8 atoms): 11 s (400 k-points) and 14 s (72 k-points, spin-polarised) on 4 vCPUs (Intel Xeon).", "r²SCAN relaxation (8 atoms, 72 k-points, 5 steps): 17 s on 4 vCPUs (Intel Xeon Platinum 8375C).", "r²SCAN single point with band energies, 2 runs (8 atoms, 72 k-points): 10 s (bands at 3 k-points) and 17 s (bands at 63 k-points) on 4 vCPUs (Intel Xeon).", "Together these used 5.4 vCPU-minutes."]}}